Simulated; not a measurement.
{"formula": "NH4AgMoS4", "space_group": "I-4", "property": "band gap under pressure", "method": {"name": "r²SCAN+rVV10, from cells of slightly less and more volume with the shape and atoms relaxed, at 0 K", "program": "dft", "known_error": "In our tests of r²SCAN on nine mostly stiff crystals without moments, the gap's dE/d ln V was on average 1.0 eV from the measured one and its dE/dP 7 meV per GPa, though a soft crystal's error per GPa can be many times that."}, "notes": ["Its molecules, chains or layers are only weakly bound to one another, so the modulus, and any slope per GPa, is rough.", "The remaining notes are on the crystal's structure and ground state.", "r²SCAN+rVV10 puts Cu's and Ag's filled d levels too high, so such a compound's gap is typically 0.6 to 1.1 eV too narrow, and can close."], "caution": "Some of these results are doubtful; see the notes after them.", "structure": {"cell": {"a": 7.889, "c": 5.778}, "sites": [["Ag", "2a", 0, 0, 0], ["Mo", "2b", 0, 0, 0.5], ["N", "2c", 0, 0.5, 0.25], ["H", "8g", 0.0444, 0.4022, 0.3506], ["S", "8g", 0.121, 0.7976, 0.7069]], "relaxed_in": "r²SCAN+rVV10", "starting_structure": "a calculated one from the Materials Project"}, "values": {"gap_slope_with_pressure_meV_per_GPa": -5.4, "gap_slope_with_log_volume_eV": 0.11, "least_direct_gap_slope_with_log_volume_eV": 0.1, "hydrostatic_bulk_modulus_GPa": 20.5}, "ground_state": {"method": "r²SCAN+rVV10", "program": "dft", "energy_above_hull_meV_per_atom": 56, "band_gap_eV": 1.42, "magnetic_order": "none"}, "notes_on_the_results": {"notes": ["With 2% less and more volume (steps of 0.02 in ln V), and the shape and atoms relaxed, the pressure changes by +0.43 and −0.38 GPa, which is a bulk modulus of 20.5 GPa. Each 1% of volume changes a by 0.42% and c by 0.15%.", "The r²SCAN+rVV10 gap changes by −5 meV when squeezed and by 0 meV when stretched, so dE/d ln V is 0.11 eV and dE/dP is −5.4 meV per GPa. The two sides differ, so that slope is rough.", "The least direct gap changes by −4 meV when squeezed and by 0 meV when stretched, so its dE/d ln V is 0.10 eV and its dE/dP is −5.0 meV per GPa. The two sides differ, so that slope is rough.", "Its elastic constants didn't settle whether the structure is mechanically stable, and these results are for it with its symmetry kept.", "A slope of under 1 eV in the volume is within the method's error, so even its sign is unsure."]}, "run_times": {"this_property": ["r²SCAN+rVV10 relaxation in a fixed cell, 5 runs (11 atoms, 256 k-points): from 8 s (1 step) to 15 s (3 steps) on 16 vCPUs (AMD EPYC), summing to 57 s.", "r²SCAN+rVV10 single point with band energies, 3 runs (11 atoms, bands at 29 k-points): from 11 s to 13 s (both of those: 45 k-points) on 4 vCPUs (AMD EPYC), summing to 37 s.", "Together these used 18 vCPU-minutes."]}}